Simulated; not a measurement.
{"formula": "CoSn8", "space_group": "P-62m", "property": "plasma frequency and Fermi velocity", "method": {"name": "r²SCAN", "program": "The DFT code and BoltzTraP2 26.3.1", "known_error": "In our tests on 28 metals, its plasma frequencies missed the measured ones by 13% in the median and were mostly too high, most of all in the magnets Fe and FeSn, at 1.7 and 2.6 times the measured."}, "notes": ["BoltzTraP2 interpolated the bands from 90 irreducible k-points. The sums over the Fermi surface are at 300 K, without spin–orbit coupling. The plasma frequency is Drude's, unscreened. All electrons are taken to have one mean free path λ, which isn't calculated. Correlations that make electrons heavier are left out.", "The remaining notes are on the crystal's structure and ground state.", "r²SCAN puts the magnetic metals Cr, Fe and Co too low in energy beside many of their compounds, so one that has been made can seem unstable, most of all where that element is among its competing phases. r²SCAN puts grey tin, the reference for Sn, about 0.1 eV per atom too far below white tin, the metal (against the real difference in Mehl et al., arXiv:2010.07168). So a metal's formation energy can be about 0.1 eV too high for each Sn atom, as our fit to measured intermetallics also finds, with a wide scatter. That changes its energy above the hull only where elemental Sn is a competing phase."], "structure": {"cell": {"a": 8.065, "c": 4.028}, "sites": [["Co", "1a", 0, 0, 0], ["Sn", "2d", "1/3", "2/3", 0.5], ["Sn", "3f", 0.3458, 0, 0], ["Sn", "3g", 0.7719, 0, 0.5]], "relaxed_in": "r²SCAN", "starting_structure": "a calculated one from the Alexandria database"}, "values": {"plasma_frequency_eV": 4.94, "rms_fermi_velocity_1e5_m_per_s": 6.5, "resistivity_times_mean_free_path_1e-16_ohm_m2": 14.1, "lowest_plasma_frequency_eV": 4.23, "highest_plasma_frequency_eV": 6.12, "resistivity_times_mean_free_path_along_best_axis_1e-16_ohm_m2": 8.99, "resistivity_times_mean_free_path_along_worst_axis_1e-16_ohm_m2": 19.8}, "ground_state": {"method": "r²SCAN", "program": "dft", "energy_above_hull_meV_per_atom": 177, "magnetic_order": "none"}, "notes_on_the_results": {"notes": ["The plasma frequency is 4.23 eV in the ab plane and 6.12 along c, with a root mean square of 4.94.", "The resistivity times λ is 19.8 × 10⁻¹⁶ Ω m² in the ab plane and 8.99 along c, with a harmonic mean of 14.1."]}, "run_times": {"this_property": ["r²SCAN single point with band energies, 2 runs (9 atoms, 250 k-points): 27 s (bands at 49 k-points) and 38 s (bands at 90 k-points) on 4 vCPUs (AMD EPYC).", "r²SCAN single point with band energies (9 atoms, 250 k-points, bands at 320 k-points): 24 s on 16 vCPUs (AMD EPYC).", "BoltzTraP2, band interpolation and Boltzmann transport, 2 runs (9 atoms, 8 bands): 8 s (49 irreducible k-points) and 12 s (90 irreducible k-points) on 4 vCPUs (AMD EPYC).", "Together these used 12 vCPU-minutes."]}}